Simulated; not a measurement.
{"formula": "SrV2F12", "space_group": "P-4m2", "property": "second-order optical susceptibility", "method": {"name": "r²SCAN perturbation theory to third order, for the electrons at low frequency with the ions held, on the structure from r²SCAN+rVV10", "program": "The DFT code, with our own scripts for the figures over directions", "known_error": "In our tests on 17 crystals with gaps over 1.5 eV in r²SCAN, a main entry was typically 15% from the one measured with infrared light and at worst 3 times it, in NaNO₂, and small entries were far rougher."}, "notes": ["The response has local fields but no excitons, and keeps r²SCAN's own gap, which is about 3.3 eV on its k-mesh, though a mesh can miss the band edges.", "d is half of χ⁽²⁾, in Voigt's notation with x, y and z along a, b and c. Symmetry, and Kleinman's at low frequency, gives the entries that aren't listed, and all change sign in the inverted crystal.", "A powder's d is Kurtz and Perry's root mean square over orientations, which ignores phase matching. The largest d is a size, without its sign.", "Miller's ratio is the powder's d over the cube of the mean linear susceptibility.", "The remaining notes are on the crystal's structure and ground state.", "The gap of a halide in r²SCAN+rVV10 is typically 25 to 35% too narrow, by our tests."], "caution": "Some of these results are doubtful; see the notes after them.", "structure": {"cell": {"a": 5.224, "c": 8.033}, "sites": [["Sr", "1a", 0, 0, 0], ["V", "2g", 0, 0.5, 0.2717], ["F", "2g", 0, 0.5, 0.033], ["F", "2g", 0, 0.5, 0.4843], ["F", "8l", 0.2343, 0.2582, 0.2469]], "relaxed_in": "r²SCAN+rVV10", "starting_structure": "a calculated one, made by putting other elements into a structure from the Materials Project or the Crystallography Open Database and relaxing it with the learned potential PET-OMat"}, "values": {"powder_d_pm_per_V": 0.35, "largest_d_with_pump_and_harmonic_polarised_alike_pm_per_V": 0.48, "light_polarised_for_that_d": "at θ = 55° from z and φ = 0° from x", "d_pm_per_V": {"d31": -0.42}, "refractive_indices_for_light_polarised": {"across c": 1.527, "along c": 1.514}, "miller_ratio_pm_per_V": 0.154}, "ground_state": {"method": "r²SCAN+rVV10", "program": "dft", "energy_above_hull_meV_per_atom": 55, "magnetic_order": "none"}, "notes_on_the_results": {"notes": ["A vibration at Γ is imaginary, at 52i cm⁻¹, so in r²SCAN+rVV10 the crystal would distort, unless zero-point motion or heat holds it. The values are for the structure as it stands.", "The remaining notes are on the crystal's structure and ground state.", "The crystal lies 55 meV per atom above another structure of this formula, one built by analogy with a form of MgCr₂F₁₂, in space group P-1."]}, "run_times": {"this_property": ["r²SCAN DFPT Raman tensors and χ⁽²⁾ with their ground state (15 atoms, 18 k-points, 48-point k-mesh for the density and further k-points of its own for the field's response): 44 s on 16 vCPUs (AMD EPYC)."]}}